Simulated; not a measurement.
{"material": "amorphous SiZnO₃ on InGaAs₂", "family": "amorphous insulators on silicon, germanium and other cubic channels", "design": {"channel": "InGaAs2", "host": "Si", "guest": "Zn", "share": 0.5, "nitrogen": 0}, "what": "one cell of amorphous SiZnO₃", "formula": "Zn25O75Si25", "method": "Quenched from the melt with the learned potential PET-MAD, which also gave the vibrations, and relaxed with its cell in r²SCAN (our DFT code). The gap with vibrations is from one snapshot, so its difference from the gap at rest is noisy. A gap is at Γ. It passes over one filled level for every 20 anions, and up to as many empty ones that are spread over fewer than ten atoms. The optical permittivity is from r²SCAN in VASP.", "check_against_measurements": {"summary": "This method failed its check, against internal photoemission from one group on 12 channels and photoemission from seven groups on silicon. Between channels, a change in the insulator's conduction edge over the channel's valence edge was 0.68 eV off (root mean square), where 0.5 was allowed and predicting no change gives 0.70. A change of insulator was 0.69 eV off for electrons, against 0.64, and 0.87 for holes, against 0.92. Without silica, both were about twice as far off as predicting no change. Against internal photoemission, the conduction edges of insulators other than silica lay 0.5 eV too low on silicon, on average, and 0.5 eV too high on germanium. Barriers for holes were 0.7 eV too high on average, and Al₂O₃'s and HfO₂'s on silicon 0.9 to 2.3 eV too high. Nine of the alloy channels weren't compared, SiGe among them. The channel's gap, which the barrier for electrons subtracts, is unchecked, as are the density, the permittivity and the bonds.", "properties": {}}, "caveats": ["By our own rule, a cell is partly crystallised if its cations' strongest Bragg peak is over half a perfect crystal's. Glassy ones have 0.15 to 0.4 of it, and some lie between.", "The hybrid's gaps of these glasses can miss those of real films by about 2 eV either way. Silica's is 9.9 eV against a measured 8.9 (Afanas'ev and Stesmans, 2000)."], "quench_ps": 15.0, "partly_crystallised": false, "density_g_cm3": 3.502, "optical_permittivity_zz": 2.721, "gap_ev": {"r2scan": 3.367, "hse06": 4.639, "dielectric_dependent_pbe0": 6.61, "dielectric_dependent_pbe0_with_vibrations": 6.294}, "cations": {"Si": {"anions_around": 4.0, "median_bond_angstrom": 1.625}, "Zn": {"anions_around": 3.84, "median_bond_angstrom": 1.983}}, "largest_force_left_ev_angstrom": 0.043, "structure_from_learned_potential": {"lattice_angstrom": [[11.963, 0.0, 0.0], [0.0, 11.963, 0.0], [0.0, 0.0, 11.963]], "sites_fractional": [["O", 0.2289, 0.6351, 0.4146], ["O", 0.2851, 0.8037, 0.551], ["O", 0.5736, 0.5135, 0.956], ["O", 0.0459, 0.1435, 0.974], ["Si", 0.814, 0.3788, 0.323], ["O", 0.4325, 0.244, 0.0247], ["Si", 0.4553, 0.3433, 0.723], ["O", 0.8821, 0.3333, 0.4326], ["Si", 0.57, 0.4656, 0.3106], ["O", 0.4198, 0.7417, 0.3848], ["O", 0.4996, 0.3545, 0.2747], ["O", 0.6792, 0.9212, 0.4119], ["Zn", 0.2854, 0.7571, 0.0129], ["O", 0.1109, 0.6407, 0.9351], ["Si", 0.4702, 0.0127, 0.9072], ["O", 0.5286, 0.1057, 0.5683], ["Si", 0.6507, 0.7082, 0.6817], ["Si", 0.1166, 0.749, 0.8509], ["Si", 0.4057, 0.1617, 0.5557], ["Si", 0.675, 0.9354, 0.2691], ["Zn", 0.9082, 0.8664, 0.1143], ["Zn", 0.0918, 0.977, 0.0027], ["Zn", 0.5953, 0.1391, 0.7199], ["Zn", 0.0862, 0.0822, 0.6165], ["O", 0.1064, 0.5383, 0.2796], ["Si", 0.3044, 0.0681, 0.2048], ["Zn", 0.8233, 0.0882, 0.2687], ["O", 0.068, 0.8075, 0.5606], ["Si", 0.3957, 0.2784, 0.3206], ["O", 0.0246, 0.5049, 0.0821], ["O", 0.2627, 0.1035, 0.0784], ["Si", 0.322, 0.1861, 0.9823], ["O", 0.5104, 0.5157, 0.4218], ["O", 0.9305, 0.9408, 0.956], ["Zn", 0.2753, 0.0814, 0.7305], ["O", 0.8299, 0.1684, 0.8218], ["Zn", 0.6683, 0.0636, 0.4978], ["Si", 0.489, 0.7687, 0.875], ["O", 0.3578, 0.9481, 0.2117], ["O", 0.4038, 0.7335, 0.1146], ["O", 0.169, 0.8452, 0.9348], ["O", 0.7254, 0.0671, 0.6512], ["Zn", 0.5019, 0.8687, 0.0987], ["Zn", 0.5327, 0.6276, 0.073], ["O", 0.5748, 0.0387, 0.8346], ["O", 0.8116, 0.1231, 0.434], ["O", 0.4155, 0.2425, 0.4478], ["O", 0.026, 0.7229, 0.3654], ["O", 0.0323, 0.1718, 0.486], ["O", 0.5788, 0.7595, 0.9763], ["O", 0.3762, 0.4127, 0.803], ["Si", 0.1354, 0.6684, 0.3101], ["Zn", 0.0127, 0.2148, 0.1216], ["O", 0.8134, 0.1194, 0.0964], ["O", 0.8957, 0.4679, 0.2621], ["O", 0.0176, 0.33, 0.8496], ["O", 0.5947, 0.8368, 0.2254], ["O", 0.6998, 0.8052, 0.6013], ["O", 0.1309, 0.1595, 0.7604], ["Zn", 0.4292, 0.53, 0.8798], ["O", 0.046, 0.9427, 0.3832], ["Zn", 0.3403, 0.7966, 0.2528], ["Si", 0.7784, 0.2491, 0.1101], ["Zn", 0.9426, 0.9128, 0.7986], ["O", 0.7468, 0.6624, 0.7654], ["Zn", 0.5711, 0.7039, 0.3206], ["O", 0.7662, 0.4038, 0.8614], ["O", 0.0671, 0.3317, 0.2228], ["Si", 0.9953, 0.6213, 0.0126], ["O", 0.4954, 0.4182, 0.6159], ["O", 0.2767, 0.3409, 0.3154], ["O", 0.3856, 0.6794, 0.8915], ["O", 0.1908, 0.7376, 0.7372], ["O", 0.6959, 0.435, 0.3498], ["O", 0.9893, 0.7623, 0.8018], ["O", 0.8057, 0.9213, 0.2295], ["Zn", 0.2292, 0.4695, 0.3952], ["O", 0.1688, 0.9517, 0.6862], ["Si", 0.8394, 0.1136, 0.7001], ["Si", 0.0206, 0.4572, 0.209], ["Si", 0.1807, 0.8287, 0.6344], ["Zn", 0.8727, 0.0906, 0.9516], ["O", 0.8738, 0.2272, 0.6231], ["O", 0.8992, 0.5768, 0.9249], ["O", 0.2213, 0.2618, 0.9321], ["Si", 0.5019, 0.5359, 0.5549], ["Zn", 0.9128, 0.4131, 0.9458], ["O", 0.784, 0.27, 0.2469], ["Si", 0.3355, 0.7008, 0.4808], ["O", 0.356, 0.0927, 0.8792], ["O", 0.9261, 0.4883, 0.6767], ["Si", 0.07, 0.017, 0.2712], ["O", 0.9859, 0.1231, 0.2591], ["O", 0.604, 0.6061, 0.6055], ["O", 0.0596, 0.9438, 0.1587], ["Si", 0.1016, 0.2272, 0.8737], ["Zn", 0.6194, 0.3449, 0.9247], ["O", 0.5662, 0.5671, 0.2217], ["Si", 0.0017, 0.83, 0.4449], ["O", 0.7056, 0.7021, 0.4022], ["O", 0.3954, 0.1645, 0.2435], ["Zn", 0.7133, 0.5564, 0.8829], ["O", 0.8863, 0.3168, 0.0667], ["O", 0.3873, 0.2386, 0.6695], ["Zn", 0.5432, 0.1554, 0.1215], ["O", 0.1925, 0.0805, 0.285], ["Zn", 0.8714, 0.3484, 0.7501], ["O", 0.1955, 0.738, 0.2173], ["O", 0.4204, 0.8869, 0.8826], ["O", 0.298, 0.0835, 0.5669], ["Si", 0.9007, 0.2086, 0.4874], ["O", 0.5457, 0.7539, 0.7532], ["O", 0.6374, 0.0631, 0.2471], ["Zn", 0.9076, 0.6227, 0.7606], ["Si", 0.7401, 0.8084, 0.4708], ["O", 0.9582, 0.7193, 0.0908], ["O", 0.3856, 0.6074, 0.565], ["O", 0.9388, 0.0217, 0.6858], ["Zn", 0.0247, 0.4444, 0.5749], ["O", 0.5657, 0.2895, 0.7816], ["O", 0.1258, 0.3905, 0.4822], ["O", 0.4986, 0.0174, 0.0397], ["O", 0.6548, 0.273, 0.0652], ["O", 0.8722, 0.8371, 0.4748], ["Zn", 0.1194, 0.2653, 0.3706]]}, "structure_after_r2scan": {"lattice_angstrom": [[11.782, 0.28, -0.005], [0.28, 12.053, 0.106], [-0.005, 0.106, 11.815]], "sites_fractional": [["O", 0.2375, 0.6342, 0.4048], ["O", 0.2817, 0.8051, 0.5381], ["O", 0.5816, 0.5033, 0.9594], ["O", 0.048, 0.1361, 0.9724], ["Si", 0.8205, 0.387, 0.3296], ["O", 0.4266, 0.2192, 0.0336], ["Si", 0.4444, 0.3466, 0.7308], ["O", 0.8831, 0.3314, 0.443], ["Si", 0.5782, 0.4639, 0.3172], ["O", 0.4248, 0.7467, 0.3775], ["O", 0.537, 0.3424, 0.2813], ["O", 0.6744, 0.9287, 0.406], ["Zn", 0.2828, 0.7452, 0.0322], ["O", 0.1162, 0.6318, 0.9315], ["Si", 0.4259, 0.9992, 0.9003], ["O", 0.522, 0.1447, 0.5436], ["Si", 0.6441, 0.7051, 0.6733], ["Si", 0.1218, 0.7442, 0.8519], ["Si", 0.3916, 0.1969, 0.5382], ["Si", 0.6824, 0.9384, 0.2606], ["Zn", 0.9253, 0.8608, 0.1258], ["Zn", 0.1002, 0.9723, 0.0055], ["Zn", 0.5586, 0.1327, 0.7138], ["Zn", 0.0674, 0.0749, 0.6373], ["O", 0.1124, 0.546, 0.2687], ["Si", 0.3117, 0.0796, 0.2297], ["Zn", 0.8455, 0.0834, 0.2816], ["O", 0.0646, 0.796, 0.5648], ["Si", 0.4087, 0.3002, 0.3058], ["O", 0.0283, 0.4962, 0.0769], ["O", 0.2355, 0.1475, 0.1296], ["Si", 0.3032, 0.1796, 0.0106], ["O", 0.5045, 0.5039, 0.4259], ["O", 0.9331, 0.9374, 0.9706], ["Zn", 0.2862, 0.0711, 0.6995], ["O", 0.7915, 0.1542, 0.8451], ["Zn", 0.6572, 0.0685, 0.4957], ["Si", 0.4798, 0.7508, 0.8713], ["O", 0.3755, 0.9673, 0.1911], ["O", 0.4233, 0.7443, 0.1153], ["O", 0.1677, 0.8347, 0.941], ["O", 0.6996, 0.0616, 0.6632], ["Zn", 0.5298, 0.865, 0.0734], ["Zn", 0.5366, 0.6199, 0.0725], ["O", 0.4359, 0.0509, 0.774], ["O", 0.8034, 0.126, 0.4391], ["O", 0.3829, 0.2954, 0.4419], ["O", 0.0352, 0.7334, 0.3545], ["O", 0.0166, 0.171, 0.5134], ["O", 0.5862, 0.741, 0.9597], ["O", 0.3609, 0.4115, 0.8141], ["Si", 0.1463, 0.6718, 0.2991], ["Zn", 0.0378, 0.2141, 0.1246], ["O", 0.8405, 0.1248, 0.1196], ["O", 0.9063, 0.4703, 0.2698], ["O", 0.0107, 0.3171, 0.8374], ["O", 0.6146, 0.8374, 0.2102], ["O", 0.6828, 0.8088, 0.5955], ["O", 0.1434, 0.1497, 0.7612], ["Zn", 0.4302, 0.5119, 0.8964], ["O", 0.0376, 0.9449, 0.3961], ["Zn", 0.3524, 0.8197, 0.2444], ["Si", 0.7899, 0.2523, 0.1173], ["Zn", 0.93, 0.907, 0.8142], ["O", 0.7459, 0.6649, 0.759], ["Zn", 0.5761, 0.7064, 0.3075], ["O", 0.7718, 0.4097, 0.8455], ["O", 0.0806, 0.3328, 0.2283], ["Si", 0.9994, 0.6154, 0.0092], ["O", 0.5031, 0.4297, 0.6396], ["O", 0.3207, 0.3922, 0.2551], ["O", 0.3824, 0.6632, 0.9045], ["O", 0.1994, 0.7381, 0.738], ["O", 0.7068, 0.4522, 0.3661], ["O", 0.9916, 0.7616, 0.8015], ["O", 0.8202, 0.9249, 0.2388], ["Zn", 0.2398, 0.4561, 0.3736], ["O", 0.1722, 0.9496, 0.6735], ["Si", 0.8095, 0.1121, 0.7194], ["Si", 0.0302, 0.4581, 0.2089], ["Si", 0.1814, 0.8245, 0.63], ["Zn", 0.8762, 0.0892, 0.966], ["O", 0.8399, 0.2259, 0.6377], ["O", 0.9003, 0.5768, 0.9216], ["O", 0.2143, 0.2609, 0.9391], ["Si", 0.5048, 0.5355, 0.5579], ["Zn", 0.9153, 0.4103, 0.9403], ["O", 0.7858, 0.2851, 0.2516], ["Si", 0.3387, 0.7013, 0.4713], ["O", 0.3066, 0.0555, 0.9496], ["O", 0.9405, 0.4972, 0.6653], ["Si", 0.0851, 0.0134, 0.2874], ["O", 0.0112, 0.1326, 0.279], ["O", 0.6132, 0.6038, 0.5925], ["O", 0.07, 0.9496, 0.1697], ["Si", 0.1036, 0.2186, 0.8706], ["Zn", 0.643, 0.3332, 0.9102], ["O", 0.569, 0.564, 0.2244], ["Si", 0.9999, 0.8265, 0.447], ["O", 0.7087, 0.7087, 0.3948], ["O", 0.4008, 0.1697, 0.2714], ["Zn", 0.7108, 0.5615, 0.8805], ["O", 0.8954, 0.318, 0.0674], ["O", 0.3733, 0.2602, 0.6598], ["Zn", 0.5572, 0.1373, 0.0979], ["O", 0.2126, 0.0487, 0.3199], ["Zn", 0.8767, 0.3628, 0.7302], ["O", 0.2111, 0.7395, 0.2045], ["O", 0.4062, 0.8676, 0.8846], ["O", 0.2948, 0.1096, 0.5402], ["Si", 0.8836, 0.2082, 0.5046], ["O", 0.5296, 0.7389, 0.7438], ["O", 0.6359, 0.0608, 0.2253], ["Zn", 0.9111, 0.6269, 0.7556], ["Si", 0.7343, 0.812, 0.4673], ["O", 0.9673, 0.7121, 0.0925], ["O", 0.3896, 0.6145, 0.5659], ["O", 0.9194, 0.0249, 0.7062], ["Zn", 0.0414, 0.4471, 0.565], ["O", 0.5507, 0.2754, 0.791], ["O", 0.1345, 0.3841, 0.4652], ["O", 0.5321, 0.0053, 0.9872], ["O", 0.6685, 0.2604, 0.0553], ["O", 0.8684, 0.8323, 0.479], ["Zn", 0.0864, 0.2549, 0.3826]]}, "run_times": ["r²SCAN and HSE06 on the channel's crystal in our DFT code (8 atoms): 279 s on 16 vCPUs (AMD EPYC).", "melt, quench and vibrations of the glass with PET-MAD, 6 runs (125 atoms): 3,108 to 3,259 s each on 4 vCPUs (AMD EPYC).", "r²SCAN relaxation of the glass in our DFT code, 6 runs (125 atoms): 172 to 608 s each on 16 vCPUs (AMD EPYC, Intel Xeon).", "levels of the glass in our DFT code, once with HSE06 and twice with dielectric-dependent PBE0, 6 runs (125 atoms): 510 to 662 s each on 16 vCPUs (AMD EPYC, Intel Xeon).", "melt and quench of the insulator on the channel with PET-MAD, 10 runs (270 atoms): 657 to 1,672 s each on 16 vCPUs (AMD EPYC, Intel Xeon).", "r²SCAN relaxation of the stack in our DFT code, 10 runs (270 atoms): 278 to 545 s each on 16 vCPUs (AMD EPYC, Intel Xeon)."]}